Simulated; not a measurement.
{"material": "amorphous Si₀.₆Ge₀.₄O₂ on monolayer MoSe₂", "family": "amorphous insulators on monolayer channels", "design": {"channel": "MoSe2", "host": "Si", "guest": "Ge", "share": 0.4, "nitrogen": 0}, "what": "one cell of amorphous Si₀.₆Ge₀.₄O₂", "formula": "Ge15O76Si23", "method": "Quenched from the melt with the learned potential PET-MAD, which also gave the vibrations, and relaxed with its cell in r²SCAN (our DFT code). The gap with vibrations is from one snapshot, so its difference from the gap at rest is noisy. A gap is at Γ. It passes over one filled level for every 20 anions, and up to as many empty ones that are spread over fewer than ten atoms. The optical permittivity is from r²SCAN in VASP.", "check_against_measurements": {"summary": "This method failed its check, against 20 barriers for holes by photoemission on MoS₂ and WS₂ of one or more layers. A change of insulator was 1.31 eV off (root mean square), where 0.5 was allowed and predicting no change gives 1.28. The values were 1.0 eV off, and the worst, one each of TiO₂ and ZnO, 2.5 eV. Three changes of channel on silica were 0.95 eV off, against 0.57. Six conduction edges by internal photoemission were from 0.4 eV too low to 1.4 eV too high. These figures are from before hydrogen was tethered to the anions in the melt. The channel's gap, which the barrier for electrons subtracts, is unchecked, as are the density, the permittivity and the bonds.", "properties": {}}, "caveats": ["By our own rule, a cell is partly crystallised if its cations' strongest Bragg peak is over half a perfect crystal's. Glassy ones have 0.15 to 0.4 of it, and some lie between.", "The hybrid's gaps of these glasses can miss those of real films by about 2 eV either way. Silica's is 9.9 eV against a measured 8.9 (Afanas'ev and Stesmans, 2000)."], "quench_ps": 13.8, "partly_crystallised": false, "density_g_cm3": 2.802, "optical_permittivity_zz": 2.247, "gap_ev": {"r2scan": 4.936, "hse06": 6.158, "dielectric_dependent_pbe0": 9.065, "dielectric_dependent_pbe0_with_vibrations": 8.445}, "cations": {"Ge": {"anions_around": 4.0, "median_bond_angstrom": 1.746}, "Si": {"anions_around": 4.0, "median_bond_angstrom": 1.623}}, "largest_force_left_ev_angstrom": 0.035, "structure_from_learned_potential": {"lattice_angstrom": [[12.074, 0.0, 0.0], [0.0, 12.074, 0.0], [0.0, 0.0, 12.074]], "sites_fractional": [["O", 0.7837, 0.8561, 0.414], ["O", 0.4925, 0.0037, 0.146], ["O", 0.687, 0.7057, 0.2594], ["Si", 0.9524, 0.6313, 0.2927], ["Ge", 0.1535, 0.4708, 0.762], ["O", 0.832, 0.2068, 0.9114], ["O", 0.4926, 0.4911, 0.8787], ["Si", 0.9959, 0.9025, 0.9377], ["Ge", 0.8073, 0.7327, 0.4876], ["O", 0.1995, 0.2436, 0.184], ["Ge", 0.233, 0.7457, 0.9378], ["O", 0.3391, 0.0213, 0.9148], ["O", 0.8625, 0.6385, 0.7733], ["Ge", 0.4933, 0.3563, 0.1175], ["Si", 0.3243, 0.3, 0.7159], ["Ge", 0.8552, 0.0819, 0.8367], ["Si", 0.6536, 0.0407, 0.7081], ["O", 0.4741, 0.03, 0.5071], ["Si", 0.4779, 0.9311, 0.5978], ["O", 0.6776, 0.6623, 0.4731], ["O", 0.4607, 0.8092, 0.5478], ["O", 0.2403, 0.7572, 0.5843], ["Si", 0.6343, 0.6217, 0.3493], ["Si", 0.9497, 0.0708, 0.3332], ["O", 0.9319, 0.0766, 0.7111], ["O", 0.3741, 0.4273, 0.0731], ["O", 0.6795, 0.4982, 0.3261], ["Ge", 0.8696, 0.1352, 0.5927], ["O", 0.2895, 0.6137, 0.9518], ["Si", 0.2587, 0.2657, 0.4842], ["O", 0.4996, 0.6214, 0.3278], ["O", 0.798, 0.3264, 0.1862], ["O", 0.9977, 0.3392, 0.2613], ["O", 0.2112, 0.4488, 0.2812], ["O", 0.2427, 0.2586, 0.6163], ["Si", 0.6088, 0.3872, 0.355], ["Si", 0.4668, 0.9145, 0.2443], ["O", 0.2577, 0.381, 0.7988], ["O", 0.0927, 0.7195, 0.9663], ["O", 0.0786, 0.5002, 0.8794], ["O", 0.1177, 0.5358, 0.1056], ["O", 0.4903, 0.1432, 0.3141], ["O", 0.8427, 0.1344, 0.285], ["Ge", 0.0474, 0.5833, 0.9904], ["O", 0.0622, 0.1139, 0.2698], ["O", 0.2194, 0.5829, 0.7038], ["O", 0.7805, 0.8975, 0.1763], ["O", 0.1252, 0.9387, 0.9167], ["O", 0.242, 0.7786, 0.7981], ["O", 0.3866, 0.9621, 0.6942], ["Si", 0.9105, 0.3982, 0.1794], ["Si", 0.4112, 0.0744, 0.398], ["O", 0.3727, 0.9662, 0.3266], ["O", 0.7354, 0.0083, 0.8092], ["O", 0.9369, 0.0883, 0.4694], ["O", 0.6109, 0.3987, 0.0403], ["O", 0.3112, 0.1521, 0.4369], ["O", 0.0877, 0.6257, 0.2979], ["O", 0.9031, 0.5255, 0.2227], ["Ge", 0.9568, 0.261, 0.9688], ["Ge", 0.1381, 0.3262, 0.2865], ["O", 0.9224, 0.7394, 0.2219], ["Ge", 0.4088, 0.0648, 0.7947], ["O", 0.1414, 0.2809, 0.4228], ["O", 0.9039, 0.5876, 0.98], ["O", 0.5581, 0.4091, 0.4769], ["O", 0.4667, 0.2153, 0.1019], ["O", 0.7254, 0.1098, 0.614], ["O", 0.2005, 0.0445, 0.0938], ["O", 0.9553, 0.9432, 0.2886], ["O", 0.9454, 0.3835, 0.048], ["O", 0.8568, 0.4273, 0.8118], ["Si", 0.2376, 0.971, 0.9868], ["Si", 0.9126, 0.8669, 0.1855], ["Si", 0.1214, 0.1392, 0.1492], ["Si", 0.9269, 0.7467, 0.7292], ["O", 0.5156, 0.3739, 0.2592], ["O", 0.5815, 0.9081, 0.3157], ["Ge", 0.4325, 0.4387, 0.539], ["Si", 0.3913, 0.686, 0.2774], ["O", 0.9276, 0.0164, 0.9373], ["Ge", 0.3606, 0.7092, 0.522], ["O", 0.0533, 0.4238, 0.6689], ["Ge", 0.4048, 0.5409, 0.9877], ["O", 0.9034, 0.6454, 0.418], ["O", 0.5294, 0.6017, 0.0437], ["O", 0.8557, 0.779, 0.6172], ["Ge", 0.9495, 0.3461, 0.7336], ["O", 0.4134, 0.5802, 0.5606], ["O", 0.8858, 0.2781, 0.6221], ["Si", 0.1797, 0.5631, 0.222], ["O", 0.025, 0.2757, 0.8399], ["O", 0.2825, 0.8477, 0.0255], ["O", 0.3199, 0.7182, 0.3853], ["O", 0.43, 0.3647, 0.6631], ["O", 0.5494, 0.1011, 0.7721], ["O", 0.7095, 0.5514, 0.907], ["O", 0.9404, 0.8327, 0.8338], ["Si", 0.5272, 0.1289, 0.1846], ["O", 0.6889, 0.2792, 0.3608], ["O", 0.9767, 0.8731, 0.0689], ["O", 0.0288, 0.1734, 0.0585], ["Si", 0.7483, 0.2221, 0.2541], ["Si", 0.5985, 0.5106, 0.9642], ["Ge", 0.7076, 0.8458, 0.2899], ["O", 0.6586, 0.1554, 0.1802], ["O", 0.2992, 0.6238, 0.2002], ["O", 0.3521, 0.1948, 0.7893], ["Si", 0.1849, 0.7121, 0.6959], ["O", 0.4316, 0.7922, 0.2059], ["O", 0.6021, 0.9317, 0.6494], ["O", 0.0522, 0.7219, 0.6896], ["O", 0.3336, 0.374, 0.4557], ["Si", 0.8375, 0.548, 0.868]]}, "structure_after_r2scan": {"lattice_angstrom": [[12.192, -0.084, 0.157], [-0.084, 12.39, -0.538], [0.157, -0.538, 11.604]], "sites_fractional": [["O", 0.7756, 0.8509, 0.4197], ["O", 0.5059, 0.9935, 0.1294], ["O", 0.6926, 0.6957, 0.2491], ["Si", 0.9605, 0.6376, 0.2919], ["Ge", 0.1537, 0.4688, 0.7495], ["O", 0.839, 0.2039, 0.923], ["O", 0.5082, 0.4854, 0.8823], ["Si", 0.9956, 0.9064, 0.9354], ["Ge", 0.8003, 0.733, 0.4891], ["O", 0.1985, 0.2464, 0.1908], ["Ge", 0.2408, 0.736, 0.9468], ["O", 0.3237, 0.0483, 0.9185], ["O", 0.8539, 0.6348, 0.7889], ["Ge", 0.4868, 0.3425, 0.1088], ["Si", 0.3312, 0.3168, 0.7259], ["Ge", 0.8492, 0.0751, 0.846], ["Si", 0.6452, 0.0445, 0.7202], ["O", 0.4698, 0.0343, 0.4997], ["Si", 0.467, 0.9445, 0.5934], ["O", 0.6754, 0.6597, 0.468], ["O", 0.4448, 0.8211, 0.5461], ["O", 0.2283, 0.7493, 0.5829], ["Si", 0.6324, 0.6188, 0.3375], ["Si", 0.9387, 0.0764, 0.331], ["O", 0.9236, 0.0736, 0.7135], ["O", 0.3729, 0.4112, 0.0592], ["O", 0.6683, 0.495, 0.3062], ["Ge", 0.8593, 0.1333, 0.6018], ["O", 0.322, 0.6203, 0.9368], ["Si", 0.2647, 0.2667, 0.4848], ["O", 0.5003, 0.6295, 0.3196], ["O", 0.8124, 0.3187, 0.1895], ["O", 0.0035, 0.3552, 0.2766], ["O", 0.2156, 0.4582, 0.2924], ["O", 0.2554, 0.2614, 0.6228], ["Si", 0.5996, 0.3913, 0.3482], ["Si", 0.4738, 0.9083, 0.226], ["O", 0.2528, 0.3955, 0.8108], ["O", 0.1219, 0.7102, 0.0269], ["O", 0.0809, 0.5401, 0.8592], ["O", 0.1313, 0.51, 0.0975], ["O", 0.4954, 0.1386, 0.3067], ["O", 0.8304, 0.1342, 0.289], ["Ge", 0.0585, 0.5825, 0.0028], ["O", 0.0464, 0.1255, 0.2673], ["O", 0.2124, 0.5651, 0.6672], ["O", 0.7847, 0.8787, 0.172], ["O", 0.1222, 0.943, 0.9118], ["O", 0.2086, 0.7499, 0.8049], ["O", 0.3762, 0.989, 0.6922], ["Si", 0.9179, 0.3993, 0.1889], ["Si", 0.4117, 0.0744, 0.3882], ["O", 0.3769, 0.9648, 0.3089], ["O", 0.7265, 0.0079, 0.8172], ["O", 0.9285, 0.0914, 0.4722], ["O", 0.6099, 0.3862, 0.0417], ["O", 0.3108, 0.1523, 0.4267], ["O", 0.0944, 0.6294, 0.2905], ["O", 0.9064, 0.5276, 0.2271], ["Ge", 0.9664, 0.2589, 0.9702], ["Ge", 0.1418, 0.3383, 0.2982], ["O", 0.9349, 0.7399, 0.2217], ["Ge", 0.4041, 0.0892, 0.8038], ["O", 0.1465, 0.2876, 0.4322], ["O", 0.9167, 0.5922, 0.9979], ["O", 0.5558, 0.4278, 0.4779], ["O", 0.4693, 0.201, 0.0898], ["O", 0.7173, 0.1109, 0.627], ["O", 0.1949, 0.0416, 0.1038], ["O", 0.9502, 0.9492, 0.288], ["O", 0.9567, 0.3831, 0.0526], ["O", 0.8632, 0.4302, 0.8244], ["Si", 0.2338, 0.9754, 0.9823], ["Si", 0.9161, 0.8599, 0.1844], ["Si", 0.1196, 0.1438, 0.1508], ["Si", 0.9204, 0.7299, 0.7301], ["O", 0.5005, 0.3671, 0.2586], ["O", 0.5827, 0.9, 0.3038], ["Ge", 0.4278, 0.4536, 0.5409], ["Si", 0.3976, 0.6864, 0.2625], ["O", 0.9173, 0.0092, 0.944], ["Ge", 0.353, 0.7149, 0.5162], ["O", 0.0536, 0.4076, 0.6609], ["Ge", 0.4088, 0.5313, 0.9924], ["O", 0.909, 0.6575, 0.4219], ["O", 0.5268, 0.5836, 0.0715], ["O", 0.8408, 0.7688, 0.6305], ["Ge", 0.9499, 0.3449, 0.7377], ["O", 0.4106, 0.5938, 0.551], ["O", 0.8741, 0.2733, 0.6317], ["Si", 0.1879, 0.5572, 0.218], ["O", 0.0295, 0.2806, 0.8368], ["O", 0.2921, 0.8605, 0.0043], ["O", 0.3205, 0.7245, 0.3734], ["O", 0.4253, 0.3922, 0.6705], ["O", 0.5473, 0.1076, 0.7968], ["O", 0.7186, 0.5481, 0.9408], ["O", 0.9509, 0.8229, 0.8319], ["Si", 0.5331, 0.1216, 0.1702], ["O", 0.6784, 0.2877, 0.3543], ["O", 0.9814, 0.8692, 0.0645], ["O", 0.0428, 0.1737, 0.0466], ["Si", 0.7474, 0.2226, 0.2492], ["Si", 0.6036, 0.5006, 0.981], ["Ge", 0.7071, 0.8347, 0.2868], ["O", 0.6622, 0.1557, 0.1636], ["O", 0.308, 0.6122, 0.1853], ["O", 0.3709, 0.2241, 0.8009], ["Si", 0.1683, 0.6891, 0.6845], ["O", 0.4346, 0.7855, 0.1863], ["O", 0.588, 0.9427, 0.648], ["O", 0.0368, 0.6907, 0.6714], ["O", 0.3392, 0.3707, 0.4556], ["Si", 0.8421, 0.5504, 0.8867]]}, "run_times": ["r²SCAN and HSE06 on the channel in our DFT code, 2 runs (3 to 12 atoms): 10 to 58 s each on 16 vCPUs (AMD EPYC).", "melt, quench and vibrations of the glass with PET-MAD, 6 runs (114 atoms): 1,279 to 2,424 s each on 4 vCPUs (AMD EPYC, Intel Xeon).", "r²SCAN relaxation of the glass in our DFT code, 6 runs (114 atoms): 92 to 279 s each on 16 vCPUs (AMD EPYC, Intel Xeon).", "levels of the glass in our DFT code, once with HSE06 and twice with dielectric-dependent PBE0, 6 runs (114 atoms): 265 to 495 s each on 16 vCPUs (AMD EPYC, Intel Xeon).", "melt and quench of the film with PET-MAD, 16 runs (147 atoms): 1,094 to 2,030 s each on 4 vCPUs (AMD EPYC, Intel Xeon).", "relaxation of the sheet on the film with PET-MAD and D3, 16 runs (183 atoms): 310 to 762 s each on 4 vCPUs (AMD EPYC, Intel Xeon).", "r²SCAN+rVV10 relaxation of the stack in our DFT code, 16 runs (183 atoms): 74 to 275 s each on 16 vCPUs (AMD EPYC)."]}